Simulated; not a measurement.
{"formula": "NiAu4Zn2", "space_group": "I4/mmm", "property": "plasma frequency and Fermi velocity", "method": {"name": "r²SCAN", "program": "The DFT code and BoltzTraP2 26.3.1", "known_error": "In our tests on 28 metals, its plasma frequencies missed the measured ones by 13% in the median and were mostly too high, most of all in the magnets Fe and FeSn, at 1.7 and 2.6 times the measured."}, "notes": ["BoltzTraP2 interpolated the bands from 405 irreducible k-points. The sums over the Fermi surface are at 300 K, without spin–orbit coupling. The plasma frequency is Drude's, unscreened. All electrons are taken to have one mean free path λ, which isn't calculated. Correlations that make electrons heavier are left out."], "values": {"plasma_frequency_eV": 3.58, "rms_fermi_velocity_1e5_m_per_s": 6.15, "resistivity_times_mean_free_path_1e-16_ohm_m2": 27.1, "lowest_plasma_frequency_eV": 2.9, "highest_plasma_frequency_eV": 3.88, "resistivity_times_mean_free_path_along_best_axis_1e-16_ohm_m2": 24.8, "resistivity_times_mean_free_path_along_worst_axis_1e-16_ohm_m2": 33.4}, "structure": {"cell": {"a": 5.533, "c": 7.512}, "sites": [["Ni", "2a", 0, 0, 0], ["Au", "8f", 0.25, 0.25, 0.25], ["Zn", "4c", 0, 0.5, 0]], "relaxed_in": "r²SCAN", "starting_structure": "a calculated one from the Alexandria database"}, "ground_state": {"method": "r²SCAN", "program": "dft", "energy_above_hull_meV_per_atom": 23, "magnetic_order": "none"}, "notes_on_the_results": {"notes": ["The plasma frequency is 3.88 eV in the ab plane and 2.90 along c, with a root mean square of 3.58. On their own k-mesh, these sums have 0.21 states per eV and atom at the Fermi level.", "The resistivity times λ is 24.8 × 10⁻¹⁶ Ω m² in the ab plane and 33.4 along c, with a harmonic mean of 27.1."]}, "run_times": {"this_property": ["r²SCAN single point with band energies, 2 runs (7 atoms, 384 k-points): 15 s (bands at 66 k-points) and 24 s (bands at 163 k-points) on 4 vCPUs (AMD EPYC).", "r²SCAN single point with band energies, 3 runs (7 atoms, 384 k-points): from 11 s to 13 s (both of those: bands at 320 k-points) on 16 vCPUs (AMD EPYC), summing to 37 s.", "BoltzTraP2, band interpolation and Boltzmann transport, 3 runs (7 atoms, 4 bands): from 9 s (66 irreducible k-points) to 12 s (405 irreducible k-points) on 4 vCPUs (Intel Xeon), summing to 30 s.", "Together these used 14 vCPU-minutes."]}}